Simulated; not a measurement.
{"subject": "Diffusion of one Ga adatom on bare Si(100), with buckled dimers (p(2×2))", "series": ["Adatoms on bare Si(100), with buckled dimers (p(2×2)), in which the adatom changes", "Ga adatoms on bare faces of compounds and semiconductors, in which the substrate changes"], "substrate": "The cell has H₁₆Si₅₆ and one adatom, in 10.87 × 10.87 Å at 90°, and is 24.7 Å high. The slab was cut from the bulk crystal, with 7 atomic layers and an H-capped back. The lowest 2 layers and their H are held. Its lattice constants are r²SCAN+rVV10's. The p(2×2) buckling stands in for the real face's closely related c(4×2). The clean slab was relaxed in each semilocal method, also from one random shake, which found nothing lower by over 0.02 eV.", "method": {"r²SCAN+rVV10": "Plane-wave PAW in the DFT code, with a cutoff of 510 eV (the middle of a smooth one), 2 × 2 k-points shifted off Γ, Gaussian smearing of 0.01 eV extrapolated to zero, and a dipole correction. Spin is collinear, with a free moment. Each site and saddle is converged to 0.03 eV/Å on DFT's own forces, and each saddle's DFT curvature along its path is negative or nearly zero, unless a doubt says otherwise. Forces had an SCF tolerance of 1e-6 eV an atom, which is looser than the default. Each energy had the default, and the program's search for lower electronic states.", "rev-vdW-DF2": "Converged in the same way in the same cell, with a cutoff of 510 eV. r²SCAN+rVV10's points didn't give its barriers, so it had a search of its own, from those paths.", "PBEsol": "Converged in the same way in the same cell, with a cutoff of 510 eV. r²SCAN+rVV10's points didn't give its barriers, so it had a search of its own, from those paths.", "HSE06+D3(BJ)": "Single points on r²SCAN+rVV10's structures, at 510 eV, with the search for lower electronic states. D3 has its published weights, under which its coefficients can jump along a path, so the barriers are HSE06's without it. Only each route's highest saddle was repeated.", "search": "The learned potential PET-MAD-S v1.6.0, corrected to this case's 110 r²SCAN+rVV10 points, proposed the structures. From 17 unlike places it found 3 sites and traced 8 paths between sites. Exchange with the surface's atoms isn't covered. Every energy here is DFT's, but which sites a saddle joins, and the stability of each point in other directions, rest on that corrected potential. Further rounds let routes stop at minima beneath the surface that lie above the lowest site, but DFT converged no lower route.", "left_out": "The energies have no zero-point or thermal part, and no spin–orbit coupling. The cell is neutral, and the surface has no defects but those named."}, "known_errors": ["Against 87 measured barriers on flat faces, mostly of metals, r²SCAN+rVV10's median error is 26% (0.08 eV), more often too high than too low, which misses our mark of 20%. Between cases that share an adatom or a substrate and differ by over 0.1 eV, it has the right order in 169 of 186 pairs, with a mean error of 47% of the mean difference. The measurements have errors too, and those of different laboratories sometimes differ severalfold. Only 9 of them aren't on metals (Ge(001), Si(001), TiO2(110), graphene), and there the median error is 31% (0.09 eV), or 26% in PBEsol.", "Against 26 measured adsorption energies of metal atoms, nearly all on metals, r²SCAN+rVV10's median error is 26% (0.53 eV; always guessing the measured median gives 15%), and it binds too strongly in 21. That misses our mark of 10%.", "A harder search from other starts, begun on another potential, was made for 19 random cases of this sort (4 slower ones, on the less symmetric faces above all, had not ended, and may do worse). It changed 1 of 18 barriers by over 0.03 eV (+0.12 eV), and 3 more had a value in only one of the searches. Rearranged structures are only met by chance, and it met one over 0.1 eV below the usual search's lowest in 4 of those cases. In one its lowest site was 0.1 eV (3%) lower.", "Thicker or wider slabs of this sort weren't tried with an adatom."], "meanings": "An adsorption energy is from the clean slab and the free atom, and is negative where the atom binds. A barrier for hopping is the highest saddle on the lowest route that was found from the adatom's lowest site to a copy of it, less that site's energy. A structure counts as rearranged, and not as a site, if an atom of the slab has left its place, or if the adatom lies over 2 Å below where it would touch the slab from above (by covalent radii).", "doubts": ["Some of these results are doubtful; see the notes after them."], "energies_eV": {"barrier for hopping, in the easiest direction": {"r²SCAN+rVV10": 0.433, "rev-vdW-DF2": 0.375, "PBEsol": 0.426, "HSE06": 0.358}, "barrier for hopping, in any other direction": {"r²SCAN+rVV10": 0.507, "rev-vdW-DF2": 0.43, "PBEsol": 0.431, "HSE06": 0.444}, "adsorption energy": {"r²SCAN+rVV10": -2.935, "rev-vdW-DF2": -2.731, "PBEsol": -3.111, "HSE06+D3(BJ)": -2.768}}, "agreement_between_methods": ["The barrier for hopping spans 0.075 eV among these 4 methods, or 19% of their mean size.", "The adsorption energy spans 0.380 eV among these 4 methods, or 13% of their mean size.", "They agree on the sign of each energy that more than one of them gives."], "rates_per_second": {"about": "At 25, 100, 250 and 400 °C, for crossing one copy of that saddle from the site that its barrier counts from, by transition-state theory with no tunnelling or recrossing. Every method takes r²SCAN+rVV10's prefactors, which treat the adatom alone, on a held slab, as a quantum harmonic oscillator. The prefactors haven't been checked against measurements, and an error of 0.1 eV in a barrier changes a rate 49-fold at 25 °C and 5.6-fold at 400 °C.", "hopping, in the easiest direction": {"prefactor": "4.3e12, 4.3e12, 4.3e12, 4.3e12 (from vibrations of 1.8, 3.8 and 4.0 THz at the site, and 1.6 and 3.9 THz across the saddle)", "r²SCAN+rVV10": "2.1e5, 6.1e6, 2.9e8, 2.4e9", "rev-vdW-DF2": "2.0e6, 3.7e7, 1.0e9, 6.7e9", "PBEsol": "2.7e5, 7.6e6, 3.4e8, 2.8e9", "HSE06": "3.8e6, 6.3e7, 1.5e9, 8.9e9", "fastest_over_slowest": "19, 10, 5.3, 3.6"}, "hopping, in any other direction": {"prefactor": "5.0e12, 5.0e12, 5.0e12, 4.9e12 (from vibrations of 1.8, 3.8 and 4.0 THz at the site, and 1.4 and 3.9 THz across the saddle)", "r²SCAN+rVV10": "1.3e4, 7.1e5, 6.5e7, 7.9e8", "rev-vdW-DF2": "2.7e5, 7.8e6, 3.6e8, 3.0e9", "PBEsol": "2.6e5, 7.5e6, 3.5e8, 2.9e9", "HSE06": "1.6e5, 5.0e6, 2.6e8, 2.3e9", "fastest_over_slowest": "20, 11, 5.5, 3.8"}}, "routes_in_r²SCAN+rVV10": {"barrier for hopping, in the easiest direction": "The route runs along the dimer rows. On the corrected potential the route has 6 moves, of 2.3, 0.4, 2.7, 2.3, 0.4 and 2.7 Å, and advances by (5.4, 5.4) Å.", "barrier for hopping, in any other direction": "The route runs across the dimer rows. On the corrected potential the route has 4 moves, of 2.9, 3.8, 2.9 and 3.3 Å, and advances by (10.9, 0.0) Å."}, "sites_and_saddles_in_r²SCAN+rVV10": {"lowest site": {"nearest_neighbours_A": "1 Si at 2.52, 1 Si at 2.53, 1 Si at 2.84", "height_over_the_clean_slab's_outermost_atom_A": 1.15, "most_displaced_atom_of_the_slab": "Si, by 0.41 Å", "adatom's_Bader_charge_e": 0.31, "adatom's_Hirshfeld_moment_muB": 0.0, "atoms_around_the_adatom_A": "Ga 0.00 0.00 0.00; Si 1.71 1.04 -1.53; Si -0.83 -1.72 -1.66; Si -0.06 0.16 -2.84; Si 0.84 -3.38 -1.08; Si 3.36 -0.56 -1.94"}, "saddle of the hop in the easiest direction": {"energy_over_the_lowest_site_eV": 0.433, "nearest_neighbours_A": "1 Si at 2.48, 1 Si at 2.75", "height_over_the_clean_slab's_outermost_atom_A": 1.42, "most_displaced_atom_of_the_slab": "Si, by 0.41 Å", "adatom's_Bader_charge_e": 0.36, "adatom's_Hirshfeld_moment_muB": 0.12, "cell's_moment_muB": 1.0, "highest_filled_and_lowest_empty_level_at_the_sampled_k_points_from_the_vacuum_eV": {"r²SCAN+rVV10": [-4.9, -4.46], "HSE06+D3(BJ)": [-4.98, -4.25]}, "adatom's_rough_share_of_the_motion_along_the_path": 0.81, "atoms_around_the_adatom_A": "Ga 0.00 0.00 0.00; Si 0.45 1.83 -1.62; Si 2.08 -0.02 -1.80; Si -1.96 -1.20 -2.06; Si -0.41 -2.87 -1.45; Si -1.25 0.85 -2.94; Si 1.20 -1.90 -2.91"}, "saddle of the hop in another direction": {"energy_over_the_lowest_site_eV": 0.507, "nearest_neighbours_A": "1 Si at 2.52, 1 Si at 2.96", "height_over_the_clean_slab's_outermost_atom_A": 0.81, "most_displaced_atom_of_the_slab": "Si, by 0.46 Å", "adatom's_Bader_charge_e": 0.38, "adatom's_Hirshfeld_moment_muB": 0.0, "cell's_moment_muB": 1.0, "highest_filled_and_lowest_empty_level_at_the_sampled_k_points_from_the_vacuum_eV": {"r²SCAN+rVV10": [-4.87, -4.52], "HSE06+D3(BJ)": [-4.97, -4.33]}, "adatom's_rough_share_of_the_motion_along_the_path": 0.93, "atoms_around_the_adatom_A": "Ga 0.00 0.00 0.00; Si 0.95 -2.13 -0.95; Si 1.81 -0.32 -2.32; Si -0.93 2.65 -2.30; Si 0.43 1.16 -3.57; Si -2.95 1.81 -1.51; Si -0.81 -2.97 -2.31; Si 3.87 0.47 -1.55"}, "other site 1": {"energy_over_the_lowest_site_eV": 0.312, "nearest_neighbours_A": "1 Si at 2.52, 1 Si at 2.54", "height_over_the_clean_slab's_outermost_atom_A": 1.92, "most_displaced_atom_of_the_slab": "Si, by 0.52 Å", "adatom's_Bader_charge_e": 0.33, "adatom's_Hirshfeld_moment_muB": 0.25, "cell's_moment_muB": 1.0, "highest_filled_and_lowest_empty_level_at_the_sampled_k_points_from_the_vacuum_eV": {"r²SCAN+rVV10": [-4.81, -4.53]}, "atoms_around_the_adatom_A": "Ga 0.00 0.00 0.00; Si -0.87 0.71 -2.26; Si 0.90 -1.06 -2.12; Si 0.15 2.49 -3.39; Si -2.65 -0.32 -3.38; Si 2.66 -0.18 -3.41; Si 1.82 3.43 -1.97"}, "other site 2": {"energy_over_the_lowest_site_eV": 0.313, "nearest_neighbours_A": "1 Si at 2.58, 1 Si at 2.62", "height_over_the_clean_slab's_outermost_atom_A": 0.54, "most_displaced_atom_of_the_slab": "Si, by 0.55 Å", "adatom's_Bader_charge_e": 0.36, "adatom's_Hirshfeld_moment_muB": 0.0, "cell's_moment_muB": 1.0, "highest_filled_and_lowest_empty_level_at_the_sampled_k_points_from_the_vacuum_eV": {"r²SCAN+rVV10": [-4.93, -4.32]}, "atoms_around_the_adatom_A": "Ga 0.00 0.00 0.00; Si 1.70 -1.70 -0.94; Si -1.76 1.76 -0.83; Si -0.06 -2.80 -2.06; Si 2.80 0.06 -2.06; Si -2.83 0.10 -2.12; Si -0.10 2.83 -2.12; Si 1.35 1.43 -3.33; Si -1.43 -1.35 -3.33"}}, "in_the_other_searches": {"rev-vdW-DF2": {"lowest site": {"nearest_neighbours_A": "1 Si at 2.58, 1 Si at 2.61, 1 Si at 2.92", "size_of_the_adatom's_moment_muB": 0.0}, "saddle of the easiest hop": {"nearest_neighbours_A": "1 Si at 2.62", "size_of_the_adatom's_moment_muB": 0.0}}, "PBEsol": {"lowest site": {"nearest_neighbours_A": "1 Si at 2.54, 1 Si at 2.55, 1 Si at 2.86", "size_of_the_adatom's_moment_muB": 0.0}, "saddle of the easiest hop": {"nearest_neighbours_A": "1 Si at 2.79, 1 Si at 2.81, 1 Si at 3.14, 1 Si at 3.15, 1 Si at 3.17", "size_of_the_adatom's_moment_muB": 0.0}}}, "clean_surface": {"band_edges_on_a_Γ_centred_2x2_mesh_from_the_vacuum_eV": {"r²SCAN+rVV10": [-5.36, -4.98], "HSE06+D3(BJ)": [-5.52, -4.79]}, "the_same_at_the_k_points_of_the_adatom's_runs,_which_can_miss_the_edges": {"r²SCAN+rVV10": [-5.35, -4.9], "HSE06+D3(BJ)": [-5.51, -4.7]}}, "free_atom": {"moment_muB": {"r²SCAN+rVV10": 1.0, "rev-vdW-DF2": 1.0, "PBEsol": 1.0, "HSE06+D3(BJ)": 1.0}}, "notes_on_the_results": {"doubts": ["The search in PBEsol ended with a site or path that DFT hadn't converged and that might change a barrier.", "The search in PBEsol stopped at its limit of paths or time, with rival routes untraced, so a barrier may be too high, and the direction that is called the easiest is only the easiest that was found.", "In r²SCAN+rVV10 the lowest site has partly filled or nearly touching levels, so the energy and moment there may depend on the cell and the k-mesh, and no polaron was sought.", "For the lowest site, saddle of the hop in the easiest direction, saddle of the hop in another direction and clean slab, the program warned in HSE06+D3(BJ) that D3's coefficients switch near this geometry, which affects the adsorption energy.", "In HSE06+D3(BJ) the lowest site has partly filled or nearly touching levels, so the energy and moment there may depend on the cell and the k-mesh, and no polaron was sought."]}, "run_times": ["r²SCAN+rVV10 relaxation of a clean slab (72 atoms): 61 s on 16 vCPUs (AMD EPYC).", "search for sites and paths on the learned potential PET-MAD-S v1.6.0 (73 atoms): 372 s on 8 vCPUs (AMD EPYC).", "r²SCAN+rVV10 single points that steer the search in the DFT code, 21 runs (73 atoms): 18 to 86 s each on 16 vCPUs (AMD EPYC, Intel Xeon).", "search for sites and paths on the learned potential PET-MAD-S v1.6.0, corrected to the DFT points so far, 33 runs (73 atoms): 181 to 5,147 s each on 8 vCPUs (AMD EPYC, Intel Xeon).", "r²SCAN+rVV10 points that settle a minimum, and its search for lower states, in the DFT code, 3 runs (73 atoms): 133 to 610 s each on 16 vCPUs (AMD EPYC, Intel Xeon).", "r²SCAN+rVV10 points that settle a saddle, and its search for lower states, in the DFT code, 6 runs (73 atoms): 127 to 306 s each on 16 vCPUs (AMD EPYC).", "r²SCAN+rVV10 single point of a clean slab, with the search for lower states, in the DFT code (72 atoms): 67 s on 16 vCPUs (AMD EPYC).", "r²SCAN+rVV10 states of a free atom in the DFT code (1 atoms): 92 s on 8 vCPUs (AMD EPYC).", "r²SCAN+rVV10 single point of a clean slab, for its band edges, in the DFT code (72 atoms): 7 s on one H100.", "r²SCAN+rVV10 single points for the adatom's vibrations in the DFT code, 3 runs (73 atoms): 44 to 121 s each on 16 vCPUs (AMD EPYC).", "rev-vdW-DF2 relaxation of a clean slab, 2 runs (72 atoms): 26 to 85 s each on 16 vCPUs (AMD EPYC).", "rev-vdW-DF2 single point of a clean slab, with the search for lower states, in the DFT code (72 atoms): 47 s on 16 vCPUs (AMD EPYC).", "rev-vdW-DF2 states of a free atom in the DFT code (1 atoms): 200 s on 8 vCPUs (AMD EPYC).", "rev-vdW-DF2 points that settle a minimum, and its search for lower states, in the DFT code, 2 runs (73 atoms): 81 to 143 s each on 16 vCPUs (AMD EPYC).", "rev-vdW-DF2 points that settle a saddle, and its search for lower states, in the DFT code, 7 runs (73 atoms): 84 to 228 s each on 16 vCPUs (AMD EPYC).", "rev-vdW-DF2 single points that steer the search in the DFT code, 9 runs (73 atoms): 26 to 45 s each on 16 vCPUs (AMD EPYC).", "PBEsol relaxation of a clean slab, 2 runs (72 atoms): 13 to 61 s each on 16 vCPUs (AMD EPYC).", "PBEsol single point of a clean slab, with the search for lower states, in the DFT code (72 atoms): 36 s on 16 vCPUs (AMD EPYC).", "PBEsol states of a free atom in the DFT code (1 atoms): 43 s on 8 vCPUs (AMD EPYC).", "PBEsol points that settle a minimum, and its search for lower states, in the DFT code, 3 runs (73 atoms): 99 to 213 s each on 16 vCPUs (AMD EPYC).", "PBEsol points that settle a saddle, and its search for lower states, in the DFT code, 41 runs (73 atoms): 54 to 3,202 s each on 16 vCPUs (AMD EPYC, AMD EPYC 9755, Intel Xeon, Intel Xeon 6975P-C).", "PBEsol single points that steer the search in the DFT code, 110 runs (73 atoms): 14 to 116 s each on 16 vCPUs (AMD EPYC, AMD EPYC 9755, Intel Xeon, Intel Xeon 6975P-C).", "search for sites and paths on the learned potential PET-MAD-S v1.6.0, corrected to the DFT points so far, 28 runs (73 atoms): 2,303 to 13,190 s each on 16 vCPUs (AMD EPYC, Intel Xeon).", "PBEsol single points that steer the search in the DFT code, 99 runs (73 atoms): 8 to 26 s each on one H100.", "PBEsol points that settle a saddle, and its search for lower states, in the DFT code, 58 runs (73 atoms): 29 to 114 s each on one H100.", "HSE06+D3(BJ) single point of a clean slab, with the search for lower states, in the DFT code (72 atoms): 26 s on one H100.", "HSE06+D3(BJ) states of a free atom in the DFT code (1 atoms): 113 s on 8 vCPUs (AMD EPYC).", "HSE06+D3(BJ) single point of a clean slab, for its band edges, in the DFT code (72 atoms): 10 s on one H100.", "HSE06+D3(BJ) single points, with the search for lower states, in the DFT code (73 atoms): 50 s on one H200.", "r²SCAN+rVV10 single points that steer the search in the DFT code (73 atoms): 10 s on one H100.", "r²SCAN+rVV10 points that settle a saddle, and its search for lower states, in the DFT code, 3 runs (73 atoms): 35 to 48 s each on one H100.", "r²SCAN+rVV10 points that settle a minimum, and its search for lower states, in the DFT code (73 atoms): 77 s on one H100.", "r²SCAN+rVV10 single points for the adatom's vibrations in the DFT code (73 atoms): 17 s on one H100.", "rev-vdW-DF2 points that settle a saddle, and its search for lower states, in the DFT code, 4 runs (73 atoms): 30 to 68 s each on one H100.", "rev-vdW-DF2 single points that steer the search in the DFT code, 5 runs (73 atoms): 11 to 19 s each on one H100.", "rev-vdW-DF2 points that settle a minimum, and its search for lower states, in the DFT code (73 atoms): 51 s on one H100.", "PBEsol points that settle a minimum, and its search for lower states, in the DFT code, 4 runs (73 atoms): 30 to 71 s each on one H100.", "HSE06+D3(BJ) single points, with the search for lower states, in the DFT code (73 atoms): 63 s on one H100."]}